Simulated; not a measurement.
{"property": "adsorption energy", "adsorbate": "SiMe2(NMe2)2", "adsorbate_name": "bis(dimethylamino)dimethylsilane", "adsorbate_formula": "C6H18N2Si", "surface": "bare TiN(100)", "series": ["Adsorption of SiMe2(NMe2)2 on the bare (100) faces of cubic nitrides and carbides, changing the compound", "Adsorption of SiMe2(NMe2)2 on the metals, nitrides and oxides that meet in selective deposition, changing the surface"], "definition": "The energy of the slab with one adsorbate, less those of the relaxed clean slab and the free adsorbate, so that a negative one means binding. It has no zero-point, thermal or spin–orbit term.", "method": "Plane-wave PAW DFT, with a dipole correction and Gaussian smearing of 0.2 eV, extrapolated to none. r²SCAN+rVV10 relaxed the slabs at a cutoff of 570 eV with a shifted 2×2 mesh, and their energies are single points with a Γ-centred 3×3 mesh. rev-vdW-DF2 and vdW-DF2 each relaxed the lowest structure and its references again, with no search of its own (so a looser form may be lower in it) and with the slab scaled to its own lattice, at 510 eV (570 for vdW-DF2). The free adsorbate is in a box, at Γ with 0.01 eV of smearing, relaxed from a conformer that the learned potential OrbMol chose. The DFT code's cutoffs are the middle of a smooth edge, and its single points have its search for lower electronic states. The slab's runs have no spin.", "slab": "The slab was cut from the bulk crystal, with 4 atomic layers. The lowest 2 are held at the bulk's places. Its cell has 52 Ti and 52 N, and one adsorbate on one side, which is 0.86 per nm².", "search": "The learned potential PET-MAD with D3 and another learned potential proposed poses from 240 starts and 48 further moves. DFT took a few steps in 10 trials, and went on to relax 3. The search was for the whole molecule, and didn't look for its reactions, whose products may lie much lower. Starts were put in contact, so a barrier may lie between the gas and a structure here.", "known_errors": "Against 5 measured energies of small molecules on RuO₂, IrO₂ and TiN, r²SCAN+rVV10 failed our check. It missed them by 0.47 eV on average (41% of their mean), mostly binding too strongly. The other methods' errors in the energies were 31% in rev-vdW-DF2, 17% in vdW-DF2 and 36% in RPBE. None of those adsorbates had Si. Against the RPA on its own structures, on Cu, Ru, Mo and TiN, r²SCAN+rVV10 bound molecules more strongly by 0.42 eV on average (44%, in 38 cases), and atoms and radicals by 0.45 eV (12%, in 17). rev-vdW-DF2 did so by 21% and 13%. In 70 random cases, two searches that were at least as thorough as this one differed by over 0.05 eV in five (by up to 1.2 eV, or about 50%), and in a sixth only one of them found a minimum with the molecule whole. So a lower structure is missed in a few per cent or more. In 25 cases, 1.3 to 2 times the area moved the energy by 0.02 eV on average (1%), and 0.19 at most. On ten metallic faces two more held layers moved CO's and O's energies by 0.06 eV on average (2%), and by 0.13 at most. ", "adsorption_energy_eV": {"r²SCAN+rVV10": -1.43, "rev-vdW-DF2": -1.18, "vdW-DF2": -0.92}, "agreement": "The 3 functionals agree on the sign. They span 0.51 eV, or 36% of r²SCAN+rVV10's value.", "log10_of_the_desorption_rate_per_s": {"about": "Only an estimate, which takes the binding energy for the barrier. Its prefactor of 1e16 per second is assumed, and could be off by two or three powers of ten. Each 0.1 eV of error in the energy is about another, and r²SCAN+rVV10 mostly binds too strongly, so the true rate is probably higher, and may lie outside the range. A reaction may come first.", "150 °C": {"r²SCAN+rVV10": -1, "range_over_the_functionals": [-1, 5]}, "300 °C": {"r²SCAN+rVV10": 3, "range_over_the_functionals": [3, 8]}}, "in_r²SCAN+rVV10": {"geometry": {"about": "A bond here is a distance within 0.4 Å of the sum of two covalent radii, or 0.3 Å with H.", "binding": "2 of its N are each bonded to 1 Ti of the surface.", "bonds_to_the_surface": {"adsorbate N (which had bonds to 2 C and 1 Si) to surface Ti (which had 5 N among its neighbours)": {"ang": [2.5, 2.51], "bond_index_ICOBI": [0.21, 0.21]}}, "height_of_its_lowest_N_over_the_outermost_N_and_Ti_ang": 2.52, "its_most_changed_bonds_free_and_adsorbed_ang": {"Si–N": [[1.724, 1.789], [1.724, 1.789]], "C–N": [[1.445, 1.48], [1.445, 1.48], [1.448, 1.48], [1.448, 1.48]], "Si–C": [[1.871, 1.859], [1.871, 1.88]]}, "largest_move_in_the_slab_but_for_H_ang": {"Ti": 0.1}, "shortest_distance_to_its_periodic_images_ang": 4.41}, "parts_of_the_energy_eV": {"straining_the_slab": 0.16, "straining_the_adsorbate": 0.66, "between_its_periodic_images_without_the_slab": -0.01, "joining_the_two_in_those_shapes": -2.24}, "rVV10's_term_within_the_whole_eV": -0.85, "bader_charges_e": {"net_on_the_adsorbate's_atoms": -0.07, "at_its_closest_bonds_before_and_after": {"adsorbate N (which had bonds to 2 C and 1 Si)": [-1.53, -1.47], "surface Ti (which had 5 N among its neighbours)": [1.84, 1.88]}}, "dipole_of_the_free_adsorbate_debye": 0.06, "work_function_clean_and_covered_eV": [2.78, 1.82], "d_band_centre_of_the_clean_site_from_the_fermi_level_eV": {"Ti": 0.83}, "structure": {"about": "In Å, from the slab's nearest atom, with z along the outward normal.", "cell_ang": [[10.77, 0.0, 0.0], [0.0, 10.77, 0.0], [0.0, 0.0, 27.0]], "adsorbate": ["Si -3.61 0.01 3.21", "C -4.66 -1.52 3.23", "H -4.14 -2.31 3.78", "H -5.59 -1.33 3.76", "H -4.91 -1.91 2.24", "C -3.32 0.44 5.02", "H -4.28 0.60 5.52", "H -2.72 1.33 5.19", "H -2.83 -0.39 5.53", "C -5.88 1.41 2.95", "N -4.48 1.39 2.46", "C -3.89 2.70 2.83", "H -6.38 2.29 2.53", "H -6.42 0.53 2.61", "H -5.93 1.48 4.04", "H -4.49 3.49 2.37", "H -2.87 2.78 2.44", "H -3.87 2.85 3.91", "C -1.49 -1.59 2.95", "N -2.01 -0.29 2.47", "C -1.00 0.72 2.85", "H -1.40 -1.62 4.05", "H -0.49 -1.75 2.54", "H -2.11 -2.42 2.60", "H -1.29 1.71 2.48", "H -0.05 0.46 2.39", "H -0.86 0.78 3.93"], "nearest_atoms_of_the_slab": ["N 0.00 0.00 0.00", "N -4.99 3.33 0.00", "Ti -4.56 1.25 -0.04", "Ti -2.08 -0.41 -0.04", "N -4.16 -0.83 0.02", "N -6.65 0.83 0.00", "N -1.67 -2.49 0.00", "N -2.49 1.67 0.01", "Ti -2.91 3.74 -0.15", "N -5.81 -3.31 0.02", "Ti -0.42 2.08 -0.15", "Ti -6.23 -1.24 -0.15", "Ti -7.06 2.90 -0.14", "Ti -3.74 -2.91 -0.15", "Ti 0.41 -2.07 -0.14", "Ti -5.40 5.39 -0.14", "Ti 2.06 0.42 -0.15", "N -0.84 4.15 0.03", "N -3.33 5.80 0.03", "N 1.65 2.49 0.03", "Ti -1.25 -4.56 -0.14", "N 0.82 -4.14 0.02", "N -7.47 4.97 0.02", "N -8.30 -1.66 0.02"]}}, "as_the_other_functionals_relaxed_it": {"rev-vdW-DF2": {"lattice_longer_by_percent": 0.1, "bond_from_its_N_to_Ti_ang": 2.53}, "vdW-DF2": {"lattice_longer_by_percent": 2.5, "binding": "Its N is near enough to the surface's Ti for a long or partial bond.", "distance_from_its_N_to_Ti_ang": 2.71}}, "orbital_levels_from_the_vacuum_eV": {"about": "An empty level within 1.2 eV of the vacuum is left out.", "r²SCAN+rVV10": {"free_adsorbate": {"highest_filled": -4.92}}}, "runs_below": "They are those on the slab with its adsorbate, and any that ran out of memory. The references' had like inputs, and are left out with their warnings. The first steps were stopped after six on purpose, which the DFT code can call a failure.", "run_times": ["relaxations with a learned potential, and not DFT (131 atoms): 55 s on one shared H100.", "search for poses with the learned potential PET-MAD-S 1.6.0 and D3 (131 atoms): 1,305 s on 16 vCPUs (Intel Xeon).", "r²SCAN+rVV10 first steps from several poses in the DFT code, 3 runs (131 atoms): 471 to 824 s each on 8 vCPUs (AMD EPYC).", "r²SCAN+rVV10 relaxation, 3 runs (131 atoms): 118 to 336 s each on 8 vCPUs (AMD EPYC, Intel Xeon).", "r²SCAN+rVV10 single point, 2 runs (131 atoms): 220 to 492 s each on 16 vCPUs (AMD EPYC).", "run in the DFT code that needed more memory: 362 s on 8 vCPUs (AMD EPYC).", "rev-vdW-DF2 relaxation (131 atoms): 169 s on 8 vCPUs (AMD EPYC).", "rev-vdW-DF2 single point (131 atoms): 98 s on 16 vCPUs (AMD EPYC).", "vdW-DF2 relaxation (131 atoms): 332 s on 8 vCPUs (AMD EPYC).", "vdW-DF2 single point (131 atoms): 115 s on 16 vCPUs (AMD EPYC)."]}